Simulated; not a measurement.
{"film": "amorphous Si₂N₂O", "guest": "Ti", "charge": "0", "method": "Plane-wave PAW DFT in our DFT code, at Γ, in fixed periodic cells with one added atom of the guest. Many starts were proposed by a learned potential, and r²SCAN found every structure here, with a cutoff of 330 eV, coarse grids and a held total spin. Energies are single points at those structures, with a free spin and the program's search for lower electronic states, in r²SCAN, r²SCAN+rVV10 and PBEsol at 570 eV, and in HSE06 and DD-PBE0 at 510 eV. (The cutoffs are smooth, and the program's warnings quote their upper ends, 10% higher.) Another method may prefer another site, spin or path than r²SCAN's. DD-PBE0 is PBE0 with 1/ε∞ of exact exchange, here 0.3. A full shell with a wide gap was tested for a magnetic state only in r²SCAN. There is no spin–orbit coupling, and no thermal or zero-point term. A cell's highest filled and lowest empty Kohn–Sham levels are given where they lie at the guest, shifted for its images, which can put them outside the gap.", "cells": "The film is modelled by 6 periodic cells, with no surface, which were chosen from 32 for a low energy, a wide gap and few dangling bonds. First the learned potential PET-MAD-S 1.6 quenched 1 from the melt at a median rate of about 60 K/ps, with springs to keep hot anions from pairing; learned NEP potentials quenched 5 from the melt at a median rate of about 4 K/ps and a chosen density, with springs against gas molecules, and the learned PET-MAD-S 1.6 annealed those. r²SCAN, in an earlier build of our DFT code, then aged each by keeping whichever of over 100 local disturbances lowered it, and r²SCAN+rVV10 relaxed it to zero stress. This record uses 3 of them.", "check_against_measurements": "This film and charge haven't been checked. In the method's main check, which it missed, singly charged ions' barriers in SiO₂ and As₂Se₃ were about a quarter too low. Six looser comparisons were from 56% too low to 31% too high, and four disputed or doubtful measurements were missed by factors of 2 to 9.", "known_errors": "Cells' barriers scatter by a median 21% of their mean. A missed chain leaves a barrier too high, and a missed site too low. Searched twice as hard from another seed, 11 barriers under 2.8 eV moved by a mean of 7% (37% at worst). Higher ones are usually too high: 11 moved by a mean of 12% (39% at worst), mostly downwards. The RPA, at r²SCAN's structures, differed from 113 full shells' barriers by a mean of 4%, and VASP's r²SCAN from 14 barriers by 1%. In cells four times as large, 9 barriers at charge +1 moved by a mean of 1.4%, and 3 other saddles weren't found again. Real films have rarer and deeper traps, and other defects, than a few small cells do.", "film_alone": {"atoms_in_a_cell": {"N": 44, "O": 22, "Si": 44}, "density_g_per_cm3": 2.84, "r²SCAN_permittivity_at_Γ_as_a_median_of_three_cells": {"static": 6.3, "optical": 3.3}, "gap_at_Γ_eV": {"r²SCAN": 3.74, "r²SCAN+rVV10": 3.68, "PBEsol": 3.19, "HSE06": 4.68, "DD-PBE0": 5.89}, "flaws_summed_over_these_cells": {"O with 3 bonds": 1, "Si with 5 bonds": 1, "N with 4 bonds": 1, "N with 2 bonds": 1}}, "definitions": "A cell's barrier is the highest top on the lowest chain of hops found that takes the guest from its lowest site to a site at least 10 Å away, and counts from the lowest site. The search, in r²SCAN, pulled the guest from the low sites in many directions, ran elastic bands between some of them, converged the saddles that mattered, and relaxed to both sides of each. The other methods were run only at the first site and r²SCAN's one or two highest tops, so they can miss their own highest. It's that atom's own barrier, with no field and no other defect. The charge is the whole cell's, and the barrier has no correction for its images. The film's strain energy is that of its atoms as they stand, with the guest taken away, over the untouched film. Its lasting change compares the last site with the first, each emptied and relaxed. Two of the film's atoms count as bonded up to 0.33 Å over their covalent radii's sum, unless both are Si, Ge, B or P and they share two or more N, O or C neighbours. A bond is listed as broken or made only if their distance also changes by over 0.5 Å, and a metal's contacts with metals, Si or Ge aren't listed.", "this_charge's_mean_energy_over_the_stablest_at_mid-gap_eV": {"r²SCAN": 0.45, "HSE06": 0.67}, "methods_spread_percent_of_r²SCAN's": 11, "methods_agree_on_the_cells'_order": true, "by_cell": {"cell 1": {"search": "8 paths that a learned potential proposed, 808 pulls (255 of them drawing together atoms of the film that had lost a bond) and 27 bands met 266 sites and 65 converged saddles, in 29,008 force calls, of which the last 8,009 gained little or nothing.", "r²SCAN": {"first_site": {"film's_bonds_changed": {"broken": {"Si–N": 3}}, "neighbours_Å": "N 1.85, N 1.98, N 2.12, O 2.21, Si 2.55", "guest's_Bader_charge_e": 1.93, "cell's_moment_μB": 0, "highest_filled_level": {"over_the_film's_valence_edge_eV": 0.63, "share_on_the_guest": 0.25}, "lowest_empty_level": {"over_the_film's_valence_edge_eV": 2.67, "share_on_the_guest": 0.73}, "film's_strain_energy_eV": 9.97, "atoms_within_3.6_Å_of_the_guest_xyz": "N 0.20 1.75 -0.58; N 1.82 0.33 0.69; N -1.60 -0.60 1.25; O -1.29 -0.50 -1.72; Si 1.75 -0.91 -1.62; Si 1.65 2.05 0.34; N -2.57 1.54 -0.26; Si -2.89 0.46 1.11; Si -2.57 0.75 -1.87; O 0.14 -0.46 3.25; Si -1.33 -1.11 2.87; Si -0.70 -1.43 -3.05; N 0.98 -1.15 -3.20; Si 3.18 -0.20 1.57; Si 0.33 3.25 -1.40"}, "highest_top": {"distance_from_the_lowest_site_Å": 3.0, "film's_bonds_changed_since_then": {"broken": {"Si–N": 1, "Si–O": 1}, "made": {"Si–N": 3}}, "neighbours_Å": "O 2.12, O 2.25, N 2.35, Si 2.40, N 2.40, Si 2.42, N 2.47, N 2.68", "guest's_Bader_charge_e": 1.45, "cell's_moment_μB": 0.0, "guest's_Hirshfeld_moment_μB": 0.6, "highest_filled_level": {"over_the_film's_valence_edge_eV": 2.44, "share_on_the_guest": 0.24}, "lowest_empty_level": {"over_the_film's_valence_edge_eV": 3.31, "share_on_the_guest": 0.53}, "film's_strain_energy_eV": 4.41, "atoms_within_3.6_Å_of_the_guest_xyz": "O 1.43 0.69 -1.40; O -0.88 1.80 -1.02; N -0.28 -2.13 -0.95; Si -0.98 1.86 1.16; N 2.09 -1.09 0.45; Si 0.78 -1.87 1.32; N -1.08 0.39 2.19; N 0.73 2.01 1.62; Si 2.33 -0.71 -1.18; Si 0.45 0.60 2.86; O -2.30 -1.70 0.80; N 1.02 -1.03 2.88; Si -1.86 -2.57 -0.59; Si -2.34 -0.77 2.15; Si 1.60 1.61 -2.75"}, "hops": [{"top_eV": 2.4, "top_is": "a site with next to no barrier beside it", "neighbours_at_the_top_Å": "N 1.92, N 1.99, N 2.08, O 2.10, O 2.29", "next_site_eV": 1.44, "neighbours_there_Å": "N 1.90, O 2.02, O 2.11, N 2.22, Si 2.38, N 2.65", "guest_moves_Å": 1.4, "film's_largest_move_Å": 2.0, "lesser_sites_passed": 2}, {"top_eV": 3.15, "neighbours_at_the_top_Å": "O 1.83, N 2.33, N 2.35, Si 2.41, N 2.43, Si 2.59", "next_site_eV": 1.9, "neighbours_there_Å": "N 2.01, N 2.27, Si 2.36, O 2.39, N 2.46, Si 2.55, O 2.72", "guest_moves_Å": 3.8, "film's_largest_move_Å": 1.2, "lesser_sites_passed": 3}, {"top_eV": 2.91, "neighbours_at_the_top_Å": "N 2.07, N 2.14, N 2.15, N 2.31, Si 2.38, Si 2.39", "next_site_eV": 1.71, "neighbours_there_Å": "O 2.10, N 2.21, O 2.22, N 2.23, N 2.29, Si 2.38, Si 2.45, Si 2.48", "guest_moves_Å": 3.8, "film's_largest_move_Å": 0.6, "lesser_sites_passed": 4}, {"top_eV": 3.16, "neighbours_at_the_top_Å": "O 2.12, O 2.25, N 2.35, Si 2.40, N 2.40, Si 2.42, N 2.47, N 2.68", "next_site_eV": 1.87, "neighbours_there_Å": "O 1.92, O 2.09, Si 2.34, N 2.36, N 2.54, N 2.61, Si 2.65, N 2.78", "guest_moves_Å": 0.7, "film's_largest_move_Å": 1.4}, {"top_eV": 2.78, "neighbours_at_the_top_Å": "O 2.20, N 2.25, N 2.30, N 2.35, Si 2.71, Si 2.86", "next_site_eV": 0.76, "neighbours_there_Å": "N 2.14, N 2.18, Si 2.41, N 2.48, O 2.57, Si 2.60, O 2.61, N 2.90", "guest_moves_Å": 4.2, "film's_largest_move_Å": 1.7, "lesser_sites_passed": 3}, {"top_eV": 2.85, "neighbours_at_the_top_Å": "N 1.99, N 2.13, N 2.14, O 2.27, N 2.41", "next_site_eV": 1.92, "neighbours_there_Å": "N 2.02, N 2.09, N 2.14, N 2.21, Si 2.35, O 2.52, O 2.65, N 2.67", "guest_moves_Å": 3.5, "film's_largest_move_Å": 1.9, "lesser_sites_passed": 6}], "film's_bonds_changed_at_the_end": {"broken": {"Si–N": 2}, "made": {"Si–N": 3}}, "lasting_change_in_the_film_eV": 0.0}}, "cell 2": {"search": "7 paths that a learned potential proposed, 271 pulls (96 of them drawing together atoms of the film that had lost a bond) and 4 bands met 128 sites and 28 converged saddles, in 11,811 force calls, of which the last 7,465 gained little or nothing.", "r²SCAN": {"lowest_site": {"film's_bonds_changed": {"broken": {"Si–N": 1, "Si–O": 3}, "made": {"Si–N": 1, "Si–Si": 1}}, "neighbours_Å": "O 1.91, O 1.99, N 2.14, N 2.77", "cell's_moment_μB": 2.0, "guest's_Hirshfeld_moment_μB": 1.67, "highest_filled_level": {"over_the_film's_valence_edge_eV": 2.67, "share_on_the_guest": 0.78}, "film's_strain_energy_eV": 5.84, "atoms_within_3.6_Å_of_the_guest_xyz": "O -0.02 -0.84 1.71; O 0.07 0.41 -1.95; N 2.04 -0.60 -0.20; N -2.57 0.70 -0.78; Si 0.67 -0.65 -2.96; Si 2.84 0.22 -1.37; O 0.97 -2.11 -2.31; N -1.03 3.15 -0.01; Si -0.29 -2.22 2.48; Si -3.36 -0.20 0.53; N -2.72 -0.75 2.02; Si 3.16 -1.07 0.98; N 2.52 1.93 -1.47; Si -2.52 2.39 -0.45"}, "highest_top": {"distance_from_the_lowest_site_Å": 3.1, "film's_bonds_changed_since_then": {"broken": {"Si–N": 2, "Si–Si": 1}, "made": {"Si–N": 1, "Si–O": 3}}, "neighbours_Å": "N 2.07, O 2.27, O 2.40, Si 2.48, N 2.71", "guest's_Bader_charge_e": 1.46, "cell's_moment_μB": 2.0, "guest's_Hirshfeld_moment_μB": 1.12, "highest_filled_level": {"over_the_film's_valence_edge_eV": 1.69, "share_on_the_guest": 0.31}, "lowest_empty_level": {"over_the_film's_valence_edge_eV": 2.6, "share_on_the_guest": 0.72}, "film's_strain_energy_eV": 4.43, "atoms_within_3.6_Å_of_the_guest_xyz": "N -1.25 -1.61 0.39; O 2.12 -0.54 -0.62; O 0.24 -1.51 -1.85; Si -1.49 1.81 0.81; N -0.05 2.68 -0.42; Si -0.64 -2.60 -0.85; O 2.47 0.89 1.40; N -2.57 0.48 1.52; Si -2.85 -0.89 0.56; Si 2.94 -0.54 0.79; Si 1.90 -1.52 -1.94; N -1.02 2.01 2.54; N 2.32 -1.84 1.70; Si -1.68 0.45 3.00"}, "hops": [{"top_eV": 3.05, "neighbours_at_the_top_Å": "O 1.89, N 2.15, N 2.25, O 2.29, N 2.75", "next_site_eV": 2.13, "neighbours_there_Å": "O 1.90, N 2.16, N 2.21, O 2.46, O 2.55", "guest_moves_Å": 2.1, "film's_largest_move_Å": 1.2, "lesser_sites_passed": 4}, {"top_eV": 3.6, "neighbours_at_the_top_Å": "N 2.17, O 2.30, O 2.32, O 2.51", "next_site_eV": 2.6, "neighbours_there_Å": "N 2.10, O 2.36, O 2.39, O 2.45, Si 2.61", "guest_moves_Å": 2.9, "film's_largest_move_Å": 1.2, "lesser_sites_passed": 2}, {"top_eV": 4.43, "neighbours_at_the_top_Å": "N 2.07, O 2.27, O 2.40, Si 2.48, N 2.71", "next_site_eV": 3.08, "neighbours_there_Å": "N 2.10, N 2.11, N 2.39, N 2.51, O 2.53, O 2.63", "guest_moves_Å": 2.7, "film's_largest_move_Å": 0.7, "lesser_sites_passed": 2}, {"top_eV": 4.09, "neighbours_at_the_top_Å": "N 2.01, N 2.06, N 2.06, N 2.25, Si 2.50", "next_site_eV": 2.85, "neighbours_there_Å": "N 2.07, N 2.08, N 2.09, N 2.12", "guest_moves_Å": 2.9, "film's_largest_move_Å": 2.9, "lesser_sites_passed": 2}, {"top_eV": 3.98, "neighbours_at_the_top_Å": "N 1.96, N 2.03, N 2.47, O 2.48, Si 2.52, O 2.74", "next_site_eV": 2.55, "neighbours_there_Å": "N 2.10, O 2.24, Si 2.32, O 2.32, N 2.35", "guest_moves_Å": 1.9, "film's_largest_move_Å": 2.8}, {"top_eV": 4.21, "top_is": "the highest point of a pull or a band, as no saddle converged", "neighbours_at_the_top_Å": "O 2.13, O 2.22, N 2.28, Si 2.43, N 2.55, O 2.70", "next_site_eV": 3.51, "neighbours_there_Å": "O 2.25, N 2.33, O 2.35, N 2.46, O 2.82", "guest_moves_Å": 3.2, "film's_largest_move_Å": 0.5, "lesser_sites_passed": 2}], "film's_bonds_changed_at_the_end": {"broken": {"Si–N": 1, "Si–Si": 1}, "made": {"Si–N": 1, "Si–O": 3}}, "lasting_change_in_the_film_eV": 0.26}}, "cell 3": {"search": "10 paths that a learned potential proposed, 900 pulls (403 of them drawing together atoms of the film that had lost a bond) and 12 bands met 358 sites and 85 converged saddles, in 31,727 force calls, of which the last 4,016 gained little or nothing.", "r²SCAN": {"lowest_site": {"film's_bonds_changed": {"broken": {"Si–N": 4, "Si–O": 1}, "made": {"Si–N": 2, "Si–O": 1, "Si–Si": 1}}, "neighbours_Å": "N 1.90, N 1.93, N 1.95, Si 2.45", "cell's_moment_μB": 0, "highest_filled_level": {"over_the_film's_valence_edge_eV": 0.06, "share_on_the_guest": 0.39}, "lowest_empty_level": {"over_the_film's_valence_edge_eV": 2.23, "share_on_the_guest": 0.76}, "film's_strain_energy_eV": 6.5, "atoms_within_3.6_Å_of_the_guest_xyz": "N 0.75 1.53 0.84; N -1.52 0.68 -0.97; N 0.97 -1.68 -0.20; Si 0.39 -0.16 -2.42; Si -2.65 1.25 0.09; N 2.95 0.22 -0.05; Si -1.06 1.52 -2.37; Si 2.60 -1.49 0.34; Si 2.42 1.38 1.19; Si 0.51 -2.71 -1.47; N -0.42 -1.74 -2.57; Si -0.20 2.83 1.38; N -2.97 -0.04 1.20; N -1.87 2.59 0.97; O -0.12 2.83 -2.02; N -0.99 0.37 3.33; N 2.03 0.10 -2.87"}, "highest_top": {"distance_from_the_lowest_site_Å": 8.0, "film's_bonds_changed_since_then": {"broken": {"Si–N": 3, "Si–O": 1}, "made": {"Si–N": 3, "Si–O": 1}}, "neighbours_Å": "N 1.87, N 2.02, O 2.03, Si 2.44, N 2.54", "guest's_Bader_charge_e": 1.62, "cell's_moment_μB": 0.0, "guest's_Hirshfeld_moment_μB": 0.51, "lowest_empty_level": {"over_the_film's_valence_edge_eV": 2.15, "share_on_the_guest": 0.59}, "film's_strain_energy_eV": 9.14, "atoms_within_3.6_Å_of_the_guest_xyz": "N -1.53 -1.03 0.29; N -0.22 1.96 -0.46; O 1.97 -0.36 -0.35; Si -0.27 0.74 2.31; N 0.30 0.21 -2.51; Si -0.79 -1.91 1.61; Si -0.67 1.67 -2.08; Si 1.98 0.20 -1.99; Si 0.45 3.13 0.59; N -0.42 -0.85 3.08; N -1.94 1.23 2.27; Si 3.11 -0.46 0.99; Si -3.12 -1.05 -0.26; O 2.00 2.63 0.71; N -0.04 -3.32 0.77; N -2.33 1.26 -2.29"}, "hops": [{"top_eV": 2.84, "top_is": "the highest point of a pull or a band, as no saddle converged", "neighbours_at_the_top_Å": "N 2.04, N 2.26, N 2.39, N 2.80", "next_site_eV": 0.85, "neighbours_there_Å": "N 1.80, O 1.94, N 2.07, Si 2.40, Si 2.48", "guest_moves_Å": 3.4, "film's_largest_move_Å": 2.0, "lesser_sites_passed": 6}, {"top_eV": 3.58, "neighbours_at_the_top_Å": "N 1.81, O 1.88, Si 2.34, N 2.61, N 2.63", "next_site_eV": 1.04, "neighbours_there_Å": "N 1.79, O 1.91, N 1.92, O 1.92, Si 2.37", "guest_moves_Å": 2.2, "film's_largest_move_Å": 2.5, "lesser_sites_passed": 2}, {"top_eV": 3.09, "neighbours_at_the_top_Å": "O 1.78, N 1.92, N 1.97, Si 2.48, O 2.66", "next_site_eV": 0.61, "neighbours_there_Å": "O 1.83, N 1.96, N 2.12, O 2.38, Si 2.50, Si 2.61", "guest_moves_Å": 0.7, "film's_largest_move_Å": 2.6, "lesser_sites_passed": 1}, {"top_eV": 4.74, "top_is": "the highest point of a pull or a band, as no saddle converged", "neighbours_at_the_top_Å": "N 1.95, O 2.07, O 2.34, Si 2.40, Si 2.59", "next_site_eV": 1.34, "neighbours_there_Å": "N 1.86, N 1.97, N 1.98, Si 2.40", "guest_moves_Å": 2.4, "film's_largest_move_Å": 2.4, "lesser_sites_passed": 7}, {"top_eV": 5.09, "neighbours_at_the_top_Å": "N 1.87, N 2.02, O 2.03, Si 2.44, N 2.54", "next_site_eV": 2.44, "neighbours_there_Å": "N 1.94, N 2.04, O 2.04, N 2.05, Si 2.40, N 2.42", "guest_moves_Å": 1.3, "film's_largest_move_Å": 1.8, "lesser_sites_passed": 3}, {"top_eV": 4.74, "neighbours_at_the_top_Å": "O 1.93, N 1.99, N 2.01, Si 2.21, N 2.21, N 2.55", "next_site_eV": 1.59, "neighbours_there_Å": "N 1.87, N 2.19, N 2.23, N 2.46, N 2.90", "guest_moves_Å": 2.8, "film's_largest_move_Å": 1.4, "lesser_sites_passed": 1}], "film's_bonds_changed_at_the_end": {"made": {"Si–N": 1}}, "lasting_change_in_the_film_eV": 0.0}}}, "doubts": ["Some of these results are doubtful; see the notes after them."], "notes_on_the_results": {"doubts": ["At the highest top in cell 1, the state in r²SCAN, r²SCAN+rVV10, HSE06 and DD-PBE0 has opposite spins on different atoms, but the structure was found without spin.", "At the highest top in cell 2, in r²SCAN, r²SCAN+rVV10, PBEsol, HSE06 and DD-PBE0, much of the spin lies in the film, away from the guest.", "At the lowest site in cell 2, the guest binds to or undoes a flaw of the cell's own (O with 3 bonds, Si with 5 bonds), which may hold some of the charge, and may be rarer in a real film.", "At the highest top in cell 3, the state in r²SCAN, r²SCAN+rVV10, HSE06 and DD-PBE0 has opposite spins on different atoms, but the structure was found without spin.", "At the lowest site in cell 3, the guest binds to or undoes a flaw of the cell's own (N with 2 bonds), which may hold some of the charge, and may be rarer in a real film.", "In cell 3 the guest leaves the film damaged, so a lower way probably exists, which may be a collective one.", "In the single step over the highest top in cell 3, one of the film's atoms moves 1.6 Å, and the guest only 0.4 Å. That may be what frees the guest, or a lower chain may avoid it."]}, "run_times": ["further relaxations at one charge, in r²SCAN at the searches' cutoff, in our DFT code, 3 runs (111 atoms): 101 to 110 s each on one H100.", "a stretch of the search for hops, in r²SCAN at the searches' cutoff, in our DFT code, 6 runs (111 atoms): 398 to 3,276 s each on one H100.", "searches for saddles and their ends with a learned potential, and not DFT, 6 runs (111 atoms): 236 to 593 s each on one shared H100.", "saddles from proposed paths, in r²SCAN at the searches' cutoff, in our DFT code, 3 runs (111 atoms): 253 to 390 s each on one H100.", "bands that could complete a lower chain, in r²SCAN at the searches' cutoff, in our DFT code (111 atoms): 56 s on one H100.", "single points in r²SCAN, with the search for lower states, in our DFT code, 11 runs (110 to 111 atoms): 56 to 1,248 s each on 8 vCPUs (AMD EPYC 9755).", "single points in r²SCAN, then r²SCAN+rVV10, then PBEsol, with the search for lower states, in our DFT code, 7 runs (111 atoms): 261 to 596 s each on 8 vCPUs (AMD EPYC 9755).", "single points in HSE06, then DD-PBE0, with the search for lower states, in our DFT code, 7 runs (111 atoms): 32 to 48 s each on one H100.", "relaxations of the film with the guest taken out, in r²SCAN at the searches' cutoff, in our DFT code, 3 runs (110 atoms): 163 to 253 s each on 4 vCPUs (AMD EPYC 9755)."]}